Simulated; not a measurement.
{"formula": "Zr2ZnIn5", "space_group": "Pbam", "property": "plasma frequency and Fermi velocity", "method": {"name": "r²SCAN", "program": "The DFT code and BoltzTraP2 26.3.1", "known_error": "In our tests on 28 metals, its plasma frequencies missed the measured ones by 13% in the median and were mostly too high, most of all in the magnets Fe and FeSn, at 1.7 and 2.6 times the measured."}, "notes": ["BoltzTraP2 interpolated the bands from 13860 irreducible k-points. The sums over the Fermi surface are at 300 K, without spin–orbit coupling. The plasma frequency is Drude's, unscreened. All electrons are taken to have one mean free path λ, which isn't calculated. Correlations that make electrons heavier are left out."], "structure": {"cell": {"a": 6.22, "b": 12.402, "c": 4.39}, "sites": [["Zr", "4g", 0.2459, 0.3747, 0], ["Zn", "2b", 0, 0, 0.5], ["In", "2d", 0, 0.5, 0.5], ["In", "4g", 0.2387, 0.1195, 0], ["In", "4h", 0.0032, 0.7551, 0.5]], "relaxed_in": "r²SCAN", "starting_structure": "a calculated one from the Alexandria database"}, "values": {"plasma_frequency_eV": 5.11, "rms_fermi_velocity_1e5_m_per_s": 7.79, "resistivity_times_mean_free_path_1e-16_ohm_m2": 16.0, "lowest_plasma_frequency_eV": 4.98, "highest_plasma_frequency_eV": 5.28, "resistivity_times_mean_free_path_along_best_axis_1e-16_ohm_m2": 15.6, "resistivity_times_mean_free_path_along_worst_axis_1e-16_ohm_m2": 16.3}, "ground_state": {"method": "r²SCAN", "program": "dft", "energy_above_hull_meV_per_atom": 35, "magnetic_order": "none"}, "notes_on_the_results": {"notes": ["The plasma frequency is 5.28 eV along a, 5.07 along c and 4.98 along b, with a root mean square of 5.11. On their own k-mesh, these sums have 0.35 states per eV and atom at the Fermi level.", "The resistivity times λ is 15.6 × 10⁻¹⁶ Ω m² along a, 16.2 along c and 16.3 along b, with a harmonic mean of 16.0."]}, "run_times": {"this_property": ["r²SCAN single point with band energies, 25 runs (16 atoms, 140 k-points): from 12 s (bands at 120 k-points) to 1.9 min (bands at 1,540 k-points) on 16 vCPUs, summing to 30 min.", "BoltzTraP2, band interpolation and Boltzmann transport, 5 runs (16 atoms): from 8 s (9 bands, 50 irreducible k-points) to 29 s (10 bands, 1,881 irreducible k-points) on 4 vCPUs (AMD EPYC), summing to 75 s.", "BoltzTraP2, band interpolation and Boltzmann transport, 2 runs (16 atoms, 10 bands): 86 s (5,088 irreducible k-points) and 14 min (13,860 irreducible k-points) on 32 vCPUs (Intel Xeon).", "Together these used 16 vCPU-hours."]}}